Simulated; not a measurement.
{"subject": "Diffusion of one Mo adatom on bare TiN(100)", "series": ["Adatoms on bare TiN(100), in which the adatom changes", "Mo adatoms on bare faces of compounds and semiconductors, in which the substrate changes"], "substrate": "The cell has Ti₃₆N₃₆ and one adatom, in 8.96 × 8.96 Å at 90°, and is 21.9 Å high. The slab was cut from the bulk crystal, with 4 atomic layers. The lowest 2 are held at the bulk's places. Its lattice constants are r²SCAN+rVV10's. The clean slab was relaxed in each semilocal method, also from one random shake, which found nothing lower by over 0.02 eV.", "method": {"r²SCAN+rVV10": "Plane-wave PAW in the DFT code, with a cutoff of 510 eV (the middle of a smooth one), 4 × 4 k-points shifted off Γ, Gaussian smearing of 0.15 eV extrapolated to zero, and a dipole correction. Spin is collinear, with a free moment. Each site and saddle is converged to 0.03 eV/Å on DFT's own forces, and each saddle's DFT curvature along its path is negative or nearly zero, unless a doubt says otherwise. Forces had an SCF tolerance of 1e-6 eV an atom, which is looser than the default. Each energy had the default, and the program's search for lower electronic states.", "rev-vdW-DF2": "Converged in the same way in the same cell, with a cutoff of 510 eV. r²SCAN+rVV10's points didn't give its barriers, so it had a search of its own, from those paths.", "RPBE": "Converged in the same way in the same cell, with a cutoff of 510 eV. r²SCAN+rVV10's points didn't give its barriers, so it had a search of its own, from those paths.", "search": "The learned potential PET-MAD-S v1.6.0 and then PET-OMat-S v1.0.0, corrected to this case's 17 r²SCAN+rVV10 points, proposed the structures. From 6 unlike places it found 2 sites and traced 2 paths between sites. Exchange with the surface's atoms isn't covered. Every energy here is DFT's, but which sites a saddle joins, and the stability of each point in other directions, rest on that corrected potential.", "left_out": "The energies have no zero-point or thermal part, and no spin–orbit coupling. The cell is neutral, and the surface has no defects but those named."}, "known_errors": ["Against 87 measured barriers on flat faces, mostly of metals, r²SCAN+rVV10's median error is 26% (0.08 eV), more often too high than too low, which misses our mark of 20%. Between cases that share an adatom or a substrate and differ by over 0.1 eV, it has the right order in 169 of 186 pairs, with a mean error of 47% of the mean difference. The measurements have errors too, and those of different laboratories sometimes differ severalfold. Only 9 of them aren't on metals (Ge(001), Si(001), TiO2(110), graphene), and there the median error is 31% (0.09 eV), or 26% in PBEsol.", "Against 26 measured adsorption energies of metal atoms, nearly all on metals, r²SCAN+rVV10's median error is 26% (0.53 eV; always guessing the measured median gives 15%), and it binds too strongly in 21. That misses our mark of 10%.", "A harder search from other starts, begun on another potential, was made for 19 random cases of this sort (4 slower ones, on the less symmetric faces above all, had not ended, and may do worse). It changed 1 of 18 barriers by over 0.03 eV (+0.12 eV), and 3 more had a value in only one of the searches. Rearranged structures are only met by chance, and it met one over 0.1 eV below the usual search's lowest in 4 of those cases. In one its lowest site was 0.1 eV (3%) lower.", "Thicker or wider slabs of this sort weren't tried with an adatom."], "meanings": "An adsorption energy is from the clean slab and the free atom, and is negative where the atom binds. A barrier for hopping is the highest saddle on the lowest route that was found from the adatom's lowest site to a copy of it, less that site's energy. A structure counts as rearranged, and not as a site, if an atom of the slab has left its place, or if the adatom lies over 2 Å below where it would touch the slab from above (by covalent radii).", "doubts": ["Some of these results are doubtful; see the notes after them."], "energies_eV": {"barrier for hopping, in the easiest direction": {"r²SCAN+rVV10": 0.405, "rev-vdW-DF2": 0.349, "RPBE": 0.387}, "adsorption energy": {"r²SCAN+rVV10": -1.993, "rev-vdW-DF2": -2.823, "RPBE": -1.693}}, "agreement_between_methods": ["The barrier for hopping spans 0.056 eV among these 3 methods, or 15% of their mean size.", "The adsorption energy spans 1.130 eV among these 3 methods, or 52% of their mean size.", "They agree on the sign of each energy that more than one of them gives."], "rates_per_second": {"about": "At 25, 100, 250 and 400 °C, for crossing one copy of that saddle from the site that its barrier counts from, by transition-state theory with no tunnelling or recrossing. Every method takes r²SCAN+rVV10's prefactors, which treat the adatom alone, on a held slab, as a quantum harmonic oscillator. The prefactors haven't been checked against measurements, and an error of 0.1 eV in a barrier changes a rate 49-fold at 25 °C and 5.6-fold at 400 °C.", "hopping, in the easiest direction": {"prefactor": "1.5e12, 1.5e12, 1.5e12, 1.5e12 (from vibrations of 2.1, 2.1 and 7.5 THz at the site, and 4.0 and 5.7 THz across the saddle)", "r²SCAN+rVV10": "2.2e5, 5.2e6, 1.9e8, 1.4e9", "rev-vdW-DF2": "1.9e6, 3.0e7, 6.6e8, 3.7e9", "RPBE": "4.4e5, 9.1e6, 2.8e8, 1.9e9", "fastest_over_slowest": "8.8, 5.7, 3.5, 2.6"}}, "routes_in_r²SCAN+rVV10": {"barrier for hopping, in the easiest direction": "Routes of this height span the whole plane. On the corrected potential one of them has 2 moves, of 1.5 and 1.5 Å, and advances by (-3.0, 0.0) Å."}, "sites_and_saddles_in_r²SCAN+rVV10": {"lowest site": {"nearest_neighbours_A": "1 N at 1.91, 4 Ti at 2.82", "height_over_the_clean_slab's_outermost_atom_A": 1.76, "most_displaced_atom_of_the_slab": "N, by 0.15 Å", "adatom's_Bader_charge_e": -0.14, "adatom's_Hirshfeld_moment_muB": 1.67, "cell's_moment_muB": 0.55, "change_in_the_work_function_eV": 0.0, "atoms_around_the_adatom_A": "Mo 0.00 0.00 0.00; N 0.00 0.00 -1.91; Ti -1.52 -1.53 -1.82; Ti -1.52 1.53 -1.82; Ti 1.53 -1.53 -1.82; Ti 1.53 1.53 -1.82; N -3.01 0.00 -1.80; N 0.00 3.02 -1.80; N 0.00 -3.02 -1.80; N 3.02 0.00 -1.80; Ti 0.00 0.00 -3.86"}, "saddle of the hop": {"energy_over_the_lowest_site_eV": 0.405, "nearest_neighbours_A": "1 N at 2.04, 1 N at 2.32, 2 Ti at 2.42", "height_over_the_clean_slab's_outermost_atom_A": 1.66, "most_displaced_atom_of_the_slab": "Ti, by 0.15 Å", "adatom's_Bader_charge_e": 0.18, "adatom's_Hirshfeld_moment_muB": 1.8, "cell's_moment_muB": 1.4, "change_in_the_work_function_eV": 0.26, "adatom's_rough_share_of_the_motion_along_the_path": 0.83, "atoms_around_the_adatom_A": "Mo 0.00 0.00 0.00; N 1.23 0.00 -1.63; N -1.70 0.00 -1.59; Ti -0.25 -1.64 -1.76; Ti -0.25 1.64 -1.77; Ti 2.78 -1.52 -1.78; Ti 2.78 1.52 -1.78; N 1.27 -3.02 -1.70; N 1.27 3.02 -1.70; N -1.75 -3.02 -1.69; N -1.75 3.02 -1.69; Ti 1.24 0.00 -3.75; Ti -3.24 -1.49 -1.80; Ti -3.24 1.50 -1.80; N -0.24 -1.50 -3.83; N -0.24 1.50 -3.83; Ti -1.71 0.00 -3.77"}, "other site 1": {"energy_over_the_lowest_site_eV": 0.379, "nearest_neighbours_A": "2 N at 2.12, 2 Ti at 2.38", "height_over_the_clean_slab's_outermost_atom_A": 1.62, "most_displaced_atom_of_the_slab": "Ti, by 0.16 Å", "adatom's_Bader_charge_e": 0.27, "adatom's_Hirshfeld_moment_muB": 1.27, "cell's_moment_muB": 0.79, "change_in_the_work_function_eV": 0.0, "atoms_around_the_adatom_A": "Mo 0.00 0.00 0.00; N 1.46 0.00 -1.53; N -1.46 0.00 -1.53; Ti 0.00 1.65 -1.72; Ti 0.00 -1.65 -1.72; N 1.51 3.02 -1.65; N -1.51 3.02 -1.65; N 1.51 -3.03 -1.65; N -1.51 -3.03 -1.65; Ti 3.01 1.50 -1.75; Ti 3.01 -1.51 -1.75; Ti -3.02 1.50 -1.75; Ti -3.02 -1.51 -1.75; Ti 1.48 0.00 -3.71; Ti -1.48 0.00 -3.72; N 0.00 1.50 -3.78; N 0.00 -1.50 -3.78"}}, "in_the_other_searches": {"rev-vdW-DF2": {"lowest site": {"nearest_neighbours_A": "1 N at 1.89, 4 Ti at 2.76", "size_of_the_adatom's_moment_muB": 0.0}, "saddle of the easiest hop": {"nearest_neighbours_A": "1 N at 1.96, 2 Ti at 2.42", "size_of_the_adatom's_moment_muB": 0.0}}, "RPBE": {"lowest site": {"nearest_neighbours_A": "1 N at 1.91, 4 Ti at 2.80", "size_of_the_adatom's_moment_muB": 0.94}, "saddle of the easiest hop": {"nearest_neighbours_A": "1 N at 2.01, 2 Ti at 2.45", "size_of_the_adatom's_moment_muB": 1.3}}}, "clean_surface": {"work_function_eV": {"r²SCAN+rVV10": 2.79, "rev-vdW-DF2": 3.18, "RPBE": 2.71}, "top_layer's_d_band_centre_from_the_Fermi_level_eV": {"r²SCAN+rVV10": {"Ti": 0.83}}}, "free_atom": {"moment_muB": {"r²SCAN+rVV10": 6.0, "rev-vdW-DF2": 6.0, "RPBE": 6.0}}, "notes_on_the_results": {"doubts": ["For the lowest site, the program warned in r²SCAN+rVV10 that some electron density remains in the middle of the vacuum.", "For the clean slab, the program warned in r²SCAN+rVV10 that it couldn't rule out a lower magnetic state.", "For the lowest site and saddle of the hop, the program warned in RPBE that some electron density remains in the middle of the vacuum.", "The methods give the adatom unlike spins at its lowest site, with 1.7 μB in r²SCAN+rVV10, 0.0 μB in rev-vdW-DF2 and 0.9 μB in RPBE."]}, "run_times": ["r²SCAN+rVV10 relaxation of a clean slab (72 atoms): 568 s on 16 vCPUs (AMD EPYC).", "search for sites and paths on the learned potential PET-MAD-S v1.6.0 (73 atoms): 50 s on 8 vCPUs (Intel Xeon).", "r²SCAN+rVV10 single points that steer the search in the DFT code, 3 runs (73 atoms): 86 to 178 s each on 16 vCPUs (AMD EPYC).", "search for sites and paths on the learned potential PET-OMat-S v1.0.0, corrected to the DFT points so far, 11 runs (73 atoms): 61 to 122 s each on 8 vCPUs (AMD EPYC, Intel Xeon).", "r²SCAN+rVV10 points that settle a minimum, and its search for lower states, in the DFT code, 2 runs (73 atoms): 369 to 670 s each on 16 vCPUs (AMD EPYC).", "r²SCAN+rVV10 points that settle a saddle, and its search for lower states, in the DFT code (73 atoms): 747 s on 16 vCPUs (AMD EPYC).", "r²SCAN+rVV10 single point of a clean slab, with the search for lower states, in the DFT code (72 atoms): 603 s on 16 vCPUs (AMD EPYC).", "r²SCAN+rVV10 states of a free atom in the DFT code (1 atoms): 32 s on 8 vCPUs (AMD EPYC).", "r²SCAN+rVV10 single points for the adatom's vibrations in the DFT code, 2 runs (73 atoms): 457 to 524 s each on 16 vCPUs (AMD EPYC).", "rev-vdW-DF2 relaxation of a clean slab, 2 runs (72 atoms): 22 to 269 s each on 16 vCPUs (AMD EPYC).", "rev-vdW-DF2 single point of a clean slab, with the search for lower states, in the DFT code (72 atoms): 230 s on 16 vCPUs (AMD EPYC).", "rev-vdW-DF2 states of a free atom in the DFT code (1 atoms): 24 s on 8 vCPUs (AMD EPYC).", "rev-vdW-DF2 points that settle a minimum, and its search for lower states, in the DFT code, 2 runs (73 atoms): 373 to 390 s each on 16 vCPUs (AMD EPYC).", "rev-vdW-DF2 points that settle a saddle, and its search for lower states, in the DFT code, 2 runs (73 atoms): 294 to 649 s each on 16 vCPUs (AMD EPYC).", "rev-vdW-DF2 single points that steer the search in the DFT code (73 atoms): 77 s on 16 vCPUs (AMD EPYC).", "RPBE relaxation of a clean slab, 2 runs (72 atoms): 26 to 219 s each on 16 vCPUs (AMD EPYC).", "RPBE single point of a clean slab, with the search for lower states, in the DFT code (72 atoms): 207 s on 16 vCPUs (AMD EPYC).", "RPBE states of a free atom in the DFT code (1 atoms): 12 s on 8 vCPUs (AMD EPYC).", "RPBE points that settle a minimum, and its search for lower states, in the DFT code, 3 runs (73 atoms): 237 to 343 s each on 16 vCPUs (AMD EPYC).", "RPBE points that settle a saddle, and its search for lower states, in the DFT code, 2 runs (73 atoms): 335 to 461 s each on 16 vCPUs (AMD EPYC).", "RPBE single points that steer the search in the DFT code (73 atoms): 65 s on 16 vCPUs (AMD EPYC)."]}